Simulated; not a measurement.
{"formula": "Sb2Se3", "space_group": "Fdd2", "property": "effective masses", "method": {"name": "r²SCAN+rVV10 without spin–orbit coupling or phonons, as the bare bands' conductivity masses, averaged over each edge's carriers at 300 K", "program": "The DFT code and BoltzTraP2 26.3.1", "known_error": "In our tests against HSE06 with spin–orbit coupling, r²SCAN's mean masses were 8% off for the electrons of 12 semiconductors and 13% off for the holes of nine, which were mostly too light."}, "notes": ["A carrier's mass is the harmonic mean over directions.", "The distance to the next band is the least at one k-point, among the states within 0.1 eV of the edge.", "Spin–orbit coupling on its heavy atoms can change the masses markedly.", "Coordinates of k are in the reciprocal axes of the conventional cell.", "The remaining notes are on the crystal's structure and ground state.", "The ground state's two gaps alone don't show whether spin–orbit coupling has inverted the bands.", "With spin–orbit coupling a gap in r²SCAN+rVV10 is usually too narrow, unless the bands are inverted, so it needn't be nearer the real one than the gap without."], "caution": "The crystal's structure or ground state is in some doubt; see the notes after the results.", "values": {"electron_mass_mₑ": 0.15, "electron_masses_by_direction_mₑ": {"along b": 0.056, "along a": 0.71, "along c": 0.97}, "electron_density_of_states_mass_mₑ": 0.49, "effective_density_of_conduction_states_at_300_K_per_cm3": 8.5e+18, "conduction_bottom_at": "near k = (0, 0.87, 0)", "distance_to_the_next_conduction_band_eV": 0.19, "hole_mass_mₑ": 0.15, "hole_masses_by_direction_mₑ": {"along b": 0.059, "along a": 0.58, "along c": 0.67}, "hole_density_of_states_mass_mₑ": 0.4, "effective_density_of_valence_states_at_300_K_per_cm3": 6.2e+18, "valence_top_at": "near k = (0, 0.87, 0)", "distance_to_the_next_valence_band_eV": 0.28}, "measured": ["Measured on Sb2Se3 (Pnma): electron mass 2.2 m_e."], "structure": {"cell": {"a": 12.58, "b": 13.102, "c": 6.902}, "sites": [["Sb", "16b", 0.1213, 0.1967, 0], ["Se", "8a", 0, 0, 0.0743], ["Se", "16b", 0.0502, 0.1352, 0.6148]], "relaxed_in": "r²SCAN+rVV10", "starting_structure": "a calculated one from the Alexandria database"}, "ground_state": {"method": "r²SCAN+rVV10", "program": "dft", "energy_above_hull_meV_per_atom": 107, "magnetic_order": "none"}, "notes_on_the_results": {"notes": ["The remaining notes are on the crystal's structure and ground state.", "The crystal lies 107 meV per atom above another structure of this formula, a measured one (COD 1537807) in space group Pnma, whose strongest bonds, judged by their lengths, form chains.", "In r²SCAN+rVV10, a gap as narrow as this crystal's is often half the real one, or less."]}, "run_times": {"this_property": ["r²SCAN+rVV10 single point with band energies, 6 runs (10 atoms, 96 k-points): from 15 s (bands at 44 k-points) to 39 s (bands at 260 k-points) on 16 vCPUs (AMD EPYC), summing to 2.7 min.", "r²SCAN+rVV10 single point with band energies (10 atoms, 96 k-points, bands at 2 k-points): 18 s on 4 vCPUs (AMD EPYC).", "BoltzTraP2, band interpolation and Boltzmann transport (10 atoms, 4 bands, 760 irreducible k-points): 20 s on 4 vCPUs (Intel Xeon).", "Together these used 46 vCPU-minutes."]}}